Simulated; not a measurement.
{"what": "Modifying a surface, as before an etch: OH replaced by F, on β-Si₃N₄(0001) with 6.0 OH and 6.0 NH per nm²", "coverage": "6 exchanges in the cell, which is 4.0 per nm², or 2 for each (1×1) cell of the unreconstructed face", "series": "The coverage changes, through 1, 3, 6 and 9 in the cell.", "method": "Plane-wave PAW DFT in our DFT code, with a smooth cutoff centred on 570 eV, a Γ-centred 2×2 mesh, a dipole correction, and Gaussian smearing of 0.02 eV, extrapolated to zero. Slabs and gases were relaxed in r²SCAN+rVV10. RPBE, rev-vdW-DF2 and HSE06 are single points on the r²SCAN+rVV10 structures and lattice, and of those only rev-vdW-DF2 has dispersion. The cell keeps the untreated lattice, so a modified layer can be strained. Energies have no zero-point, thermal or spin–orbit terms, and none is a barrier. Each slab's energy had a search for lower electronic states, spin-polarised ones included (a lighter one in HSE06). Each gas is the lowest of a few shapes, in each functional's own lowest spin, which needn't be the measured ground state.", "starting_surface": "H₃₆N₆₀O₉Si₄₅, over 149.9 Å². The slab was cut from the bulk crystal, with five atomic planes. Its lowest layers are held at the bulk's places, and their cut bonds are capped with H. Its top was annealed with the learned potential PET-MAD-S 1.6, and r²SCAN+rVV10 then chose among several forms. The crystal's own narrow channels run straight through the slab, to its held back. Its lowest empty level lies at its back.", "search": "Basin hopping with short anneals, on the learned potentials PET-MAD-XS and PET-MAD-S (1.6), which have no spin, tried 6,992 structures, with the added atoms on the surface, in its bonds and beneath it. The lowest structures with other added elements were also tried here, first on a learned potential. The surface's own atoms could move, but none was added or lost beyond the exchange, which fixes only the net composition. A structure didn't count if a molecule had come off (but for a hydride that hydrogen bonds hold), if two like added atoms had bonded, if one lay among the held atoms, or if it stood over 6 Å above the starting top. DFT calculated 16 of them and relaxed 13, with PET-MAD-S choosing the optimiser's steps. The lowest in this cell needn't be the real surface's form, nor one that it can reach.", "known_errors": "This surface's values haven't been checked against measurements. On elemental metals, r²SCAN+rVV10 overbound 14 measured adatoms by a mean 12% of their bonds (0.41 eV), and RPBE erred by 5%. Against nine measured enthalpies of reactions among main-group gases, the bare electronic energies were off by a mean 2% (0.16 eV) in r²SCAN+rVV10, 8% in RPBE, 5% in rev-vdW-DF2 and 2% in HSE06. Against four of tungsten's fluorides, which also lack spin–orbit coupling, r²SCAN+rVV10 overbound by a mean 7% (0.9 eV). Removal energies haven't been checked against measurements, and aren't etch rates. They can jump by several eV between coverages, with how well the hole heals. Of about 1,600 whose remaining atoms another calculation also reached, a fifth were over 10% lower with the rest in its lowest known form. RPBE's removal energies can be far below the others'. In one test each on Si, TiN and HfO₂, relaxing the slabs in RPBE at its own volume raised them by 1, 5 and 19% (up to 0.65 eV), which closed under a fifth of that difference. A second search, twice as hard and from another seed, ended over 0.05 eV a cell above or below the first in 3 of 78 plain overlayers, and in 33 of 76 rebuilt layers. Those 33 differed by a median 3% of the mean reaction energy (0.04 eV), and four by over 10%. On the same structures and one k-point, VASP differed from our DFT code by a mean 0.7% in both 173 reaction energies (0.01 eV) and 100 removal energies (0.03 eV).", "lowest_structure_in_r²SCAN+rVV10": "The added atoms lie on the surface, and break none of its back bonds.", "reaction_energies_eV (negative is downhill)": [{"reaction": "OH(surface) + HF(g) → F(surface) + H₂O(g)", "mean_from_the_starting_surface": {"r²SCAN+rVV10": -0.4, "RPBE": -0.47, "rev-vdW-DF2": -0.35, "HSE06": -0.41}, "methods_on_its_sign": "they agree, but in r²SCAN+rVV10 the starting surface's own lower form could account for its being downhill", "mean_from_3_to_6_in_the_cell": {"r²SCAN+rVV10": -0.39, "RPBE": -0.46, "rev-vdW-DF2": -0.34, "HSE06": -0.41}}, {"reaction": "OH(surface) + 1/2 F₂(g) → F(surface) + 1/2 O₂(g) + 1/2 H₂(g)", "mean_from_the_starting_surface": {"r²SCAN+rVV10": -0.72, "RPBE": -0.81, "rev-vdW-DF2": -0.64, "HSE06": -0.7}, "methods_on_its_sign": "they agree, but in r²SCAN+rVV10 the starting surface's own lower form could account for its being downhill"}], "the_modified_layer": {"about": "All in r²SCAN+rVV10, as means over each group. For the surface's own atoms, two numbers are the values before and after the modification. Bonds are judged by distance. A back bond joins two of the starting surface's atoms, other than H and terminal groups, and counts as broken once it's 25% longer or another atom has gone into it. ICOHP (more negative for a stronger covalent bond, and not a bond energy) and the bond order ICOBI come from our DFT code's own, still provisional projection, and compare only between bonds of the same elements. Bader's charges are left out where their basins are in doubt. Löwdin's depend on the projection, and show only trends.", "added_atoms": [{"atoms": "6 F, bonded to 1 Si", "height_over_those_Å": 1.27, "Bader_charge_e": -0.88, "Löwdin_charge_e": -0.48, "F–Si": {"length_Å": 1.594, "ICOHP_eV": -8.78, "ICOBI": 0.65}}], "lowest_and_highest_added_atom_over_the_starting_top_Å": [-0.08, -0.07], "mean_distance_to_the_nearest_like_added_atom_Å": {"F": 4.17}, "the_surface's_atoms": [{"atoms": "6 Si, bonded to 1 F of the added atoms", "rise_Å": -0.03, "Bader_charge_e": [3.25, 3.27], "change_of_Löwdin_charge_e": 0.08, "back_bonds_an_atom": {"before": 3.0, "kept": 3.0}, "kept_back_bonds": {"to": "N", "length_Å": [1.724, 1.711], "ICOHP_eV": [-8.18, -8.37], "ICOBI": [0.781, 0.802]}}], "broken_back_bonds_in_the_cell": 0}, "levels_eV": {"about": "The edges are the highest filled and lowest empty levels on the mesh, from the vacuum over the top face. The whole slab's are often states of its untreated back, so the upper half's take only levels with a third or more of their weight above about the starting slab's middle, and can jump by 1 eV or more as a level crosses that share. They are a thin slab's, which may be surface states, and aren't the bulk's ionisation energy or electron affinity.", "edges": {"r²SCAN+rVV10": {"before": {"whole_slab": [-6.61, -1.92], "upper_half": [-6.83, -1.44]}, "after": {"whole_slab": [-6.34, -1.66], "upper_half": [-6.41, -1.07]}}, "HSE06": {"before": {"whole_slab": [-7.24, -2.17], "upper_half": [-7.47, -1.27]}, "after": {"whole_slab": [-6.99, -1.93], "upper_half": [-7.06, -1.0]}}}, "rise_of_the_vacuum_level_over_the_held_atoms'_potential": {"r²SCAN+rVV10": -0.26, "RPBE": -0.24, "rev-vdW-DF2": -0.26, "HSE06": -0.24}}, "other_structures": {"others_that_r²SCAN+rVV10_relaxed_to_within_0.01_to_0.2_eV_a_cell": 4, "some_with_other_sites_or_bonds (which needn't be the next lowest)": [{"r²SCAN+rVV10_energy_above_this_one_eV_a_cell": 1.13, "added_atoms": "6 F bonded to 1 Si. Broken bonds of the surface's own: 1. New ones: 1."}]}, "structure": {"about": "Relaxed in r²SCAN+rVV10, in Cartesian Å, and without its 81 deepest atoms.", "cell": [[13.158, 0.0, 0.0], [-6.579, 11.395, 0.0], [0.0, 0.0, 28.0]], "added": ["F 2.04 1.40 10.26", "F -2.23 8.66 10.26", "F 6.77 1.33 10.26", "F 8.62 5.19 10.25", "F 10.93 1.07 10.25", "F 0.18 5.13 10.25"], "others": ["O 2.06 9.00 10.33", "O 4.33 4.88 10.33", "O 6.76 8.91 10.33", "H 1.82 8.06 10.32", "H 5.27 5.14 10.32", "H 6.07 9.59 10.31", "H -1.96 5.78 9.81", "H 9.14 3.01 9.81", "H -0.60 2.61 9.81", "H -4.03 10.66 9.81", "H 4.67 1.96 9.81", "H -0.63 10.17 9.81", "H 2.92 6.45 9.64", "H 6.12 6.90 9.64", "H 4.12 9.44 9.64", "N 8.76 7.61 9.14", "N 2.21 3.80 9.14", "N 2.19 11.38 9.14", "Si 1.53 9.80 9.02", "Si 3.91 4.02 9.02", "Si 7.72 8.97 9.02", "Si 8.13 6.03 8.98", "Si 10.45 0.22 8.98", "Si 1.16 5.14 8.98", "Si -2.70 7.83 8.98", "Si 1.56 2.22 8.98", "Si 7.73 1.34 8.98", "N 4.58 10.06 8.98", "N 2.15 6.53 8.98", "N 6.42 6.19 8.98", "N -1.98 6.30 8.94", "N 8.70 2.73 8.94", "N -0.13 2.37 8.94", "N 4.61 2.48 8.94", "N -0.16 9.96 8.94", "N -4.45 10.35 8.94", "N 4.39 7.60 7.69", "N -2.19 3.80 7.67", "N 4.39 0.00 7.65", "Si 9.24 3.60 7.57", "Si -1.51 5.39 7.57", "Si -1.16 2.41 7.57", "Si 2.66 7.40 7.57", "Si 5.08 9.19 7.57", "Si 5.42 6.20 7.57", "Si -3.91 11.20 7.56", "Si 5.08 1.58 7.56", "Si -1.17 10.00 7.56", "N 1.97 8.98 7.54", "N 4.39 4.81 7.54", "N 6.79 9.00 7.54", "N 8.55 5.18 7.54", "N 10.97 1.01 7.54", "N 0.22 5.20 7.54", "N 2.00 1.40 7.53", "N 6.80 1.37 7.53", "N -2.21 8.62 7.53"]}, "run_times": ["r²SCAN+rVV10 relaxation of the starting surface in our DFT code, with other functionals' single points (150 atoms): 835 s on 16 vCPUs (AMD EPYC).", "r²SCAN+rVV10 relaxations of a gas in our DFT code, with other functionals' single points, 5 runs (2 to 3 atoms): 29 to 1,851 s each on 8 vCPUs (AMD EPYC).", "relaxations with the treatment undone, on the learned potential PET-MAD-S (1.6): 468 s on 16 vCPUs (Intel Xeon).", "HSE06 single points in our DFT code, from r²SCAN+rVV10's states, 2 runs (144 to 150 atoms): 35 to 37 s each on one H100.", "basin hopping on the learned potentials PET-MAD-XS and PET-MAD-S (1.6), 2 runs (144 atoms): 2,371 to 4,116 s each on 16 vCPUs (AMD EPYC, Intel Xeon).", "r²SCAN+rVV10 relaxations of a coverage's candidates in our DFT code, with other functionals' single points (144 atoms): 2,665 s on 16 vCPUs (Intel Xeon).", "relaxations with a learned potential, and not DFT (144 atoms): 1 s on one shared H100.", "a look for atoms to remove, on the learned potential PET-MAD-S (1.6): 2 s on 16 vCPUs (Intel Xeon)."]}